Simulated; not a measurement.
{"formula": "NaFeO2", "space_group": "R-3m", "property": "effective masses", "method": {"name": "r²SCAN+U without spin–orbit coupling or phonons, as the bare bands' conductivity masses, averaged over each edge's carriers at 300 K", "program": "The DFT code and BoltzTraP2 26.3.1"}, "notes": ["A carrier's mass is the harmonic mean over directions.", "The distance to the next band is the least at one k-point, among the states within 0.1 eV of the edge.", "The moments are held in their order, which a real crystal may have lost at 300 K. Another order, even of nearly the same energy, can halve or double a heavy mass.", "Values are capped at 50 mₑ. A heavier mass is only rough, and the interpolation's noise can make it far too light.", "These masses can depend strongly on the U, and with the same U two codes differed by a quarter in one of our tests. Real carriers in such a crystal may hop as small polarons, which are left out.", "The remaining notes are on the crystal's structure and ground state.", "In our tests on oxides, the gap in r²SCAN with a U missed measured ones by 0.5 eV on average, and was about as often too wide as too narrow.", "r²SCAN+U can choose the wrong magnetic order, or give one to a crystal that really has none."], "caution": "Some of these results are doubtful; see the notes after them.", "values": {"electron_mass_mₑ": 2.4, "electron_masses_by_direction_mₑ": {"in the ab plane": 1.6, "along c": "over 50"}, "electron_density_of_states_mass_mₑ": 8.2, "effective_density_of_conduction_states_at_300_K_per_cm3": 5.9e+20, "distance_to_the_next_conduction_band_of_its_spin_eV": 0.8, "hole_mass_mₑ": 3.1, "hole_masses_by_direction_mₑ": {"in the ab plane": 2.1, "along c": "over 50"}, "hole_density_of_states_mass_mₑ": 6.6, "effective_density_of_valence_states_at_300_K_per_cm3": 4.2e+20, "distance_to_the_next_valence_band_of_its_spin_eV": 0.0}, "structure": {"cell": {"a": 3.029, "c": 16.04}, "sites": [["Na", "3a", 0, 0, 0], ["Fe", "3b", 0, 0, 0.5], ["O", "6c", 0, 0, 0.2344]], "relaxed_in": "r²SCAN+U (U = 2.5 eV on Fe)", "starting_structure": "a calculated one from the Materials Project"}, "ground_state": {"method": "r²SCAN+U", "program": "dft", "energy_above_hull_meV_per_atom": 0, "magnetic_order": "antiferromagnetic"}, "notes_on_the_results": {"notes": ["Electrons: 1.58 mₑ in the ab plane and 24000 along c, with a harmonic mean of 2.37. Their density-of-states mass, with all bands and valleys, is 8.24 mₑ. At the edge's own wavevector, the next band of its spin lies 0.90 eV higher. Among the states within 0.1 eV of the edge, that vertical distance falls to about 0.80 eV.", "Holes: 2.06 mₑ in the ab plane and 5800 along c, with a harmonic mean of 3.09. Their density-of-states mass, with all bands and valleys, is 6.55 mₑ. Two bands of one spin meet at the edge, to within 5 meV.", "The magnetic cell is twice as large as the crystal's primitive cell. That folds the bands, so the next band can be the same one, brought from another wavevector."], "on_the_method": {"known_error": "We have no test on magnets or on bands as narrow as its holes', whose masses depend strongly on the functional and the U, and whose real carriers often hop as small polarons."}}, "run_times": {"this_property": ["r²SCAN+U single point with band energies, 5 runs (8 atoms, 800 k-points, spin-polarised): from 8 s (bands at 72 k-points) to 13 s (bands at 290 k-points) on 16 vCPUs (AMD EPYC), summing to 56 s.", "r²SCAN+U single point with band energies (8 atoms, 800 k-points, bands at 1 k-point, spin-polarised): 14 s on 4 vCPUs (AMD EPYC).", "BoltzTraP2, band interpolation and Boltzmann transport (8 atoms, 8 bands, 576 irreducible k-points): 11 s on 4 vCPUs (AMD EPYC).", "Together these used 17 vCPU-minutes."]}}